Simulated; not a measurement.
{"pair": "Au–Tl", "atomic_numbers": [79, 81], "series": ["Short-range repulsion between Au and another atom", "Short-range repulsion between Tl and another atom"], "about": "The energy of two neutral atoms as they're pushed together, over that of the separate atoms in the same method. It sets how an ion scatters and slows in plasma etching, sputtering and implantation. Each value is that of the lowest electronic state found with the nuclei at rest. A real collision can be too fast to stay in that state, and can eject electrons, and in a solid the neighbours change the last few eV.", "method": "All-electron calculations in PySCF, spin-unrestricted, with scalar relativity (spin-free X2C), Gaussian nuclei, density fitting and no spin–orbit coupling. The basis is Dyall's uncontracted all-electron triple-zeta one, to which we added even-tempered diffuse functions, and d and f functions in its gaps. It has no counterpoise correction. Of the functionals, r²SCAN is the main one, and only ωB97M-V has a term for dispersion.", "search": "At each distance r²SCAN searched the spins and the numbers of filled σ, π, δ and φ orbitals, in the like double-zeta basis, with real orbitals and the symmetry C2v. It moved one electron at a time, tried the neighbouring distances' configurations and orbitals, and tried opposite spins on the two atoms. The other methods ranked up to twelve of its configurations within 2 eV of its lowest, in that basis. Its own lowest few and each of theirs were then run in the triple-zeta basis, where each method gives its lowest. They all start from r²SCAN's orbitals, so they can miss a state that it puts higher or lacks, as where Hartree–Fock would part the two spins further, or slide into another of the same symmetry. No solution's stability was tested, so one may be a saddle point, and too high. For each free atom, up to eight within 2 eV were run in every method. A d-block atom was also run from every high-spin filling of its s and d orbitals, and of their hybrids. Under about 100 eV, Hartree–Fock then made a like search of its own for the pair, and gives the lower of its two results. MP2 and CCSD(T) weren't run on that search's states.", "correlated_methods": "CCSD(T) is unrestricted MP2 in the triple-zeta basis, plus the difference between CCSD(T) and MP2 in the double-zeta one, without its highest empty orbitals. For the pair it's the lowest over the configurations that are lowest in r²SCAN, ωB97M-V or MP2. A run with an amplitude over 0.6 has broken down, and isn't counted, for the pair or for an atom. CCSD(T) also needs the same Hartree–Fock determinant in both bases. So under 100 eV it isn't given where a jump in the difference between their MP2 correlation energies suggests otherwise, as at about 0.2% of points. MP2 and CCSD(T) correlate the outer 24 of the 160 electrons, and are given only at distances where a gap still lies between those and the rest. In MP2 tests of four heavy pairs that freeze shallow shells, that raised the repulsion by up to 4% at 20 to 110 eV, and by up to 16% at a few eV.", "formulas": "ZBL, Kr–C and Molière aren't calculations of this pair. They're the general screened Coulomb formulas that simulators of sputtering and implantation use, with the last two on Firsov's screening length, as in SDTrimSP's manual (Mutzke et al., report IPP 2019-02).", "numerical_checks": "A sample of 89 pairs was searched again, about twice as widely. Atoms with open d shells are the hardest to search, and there is one such atom in 39 of those pairs, and two in 14. Of the sample's 1845 distances, the second search was over 0.05 eV lower at 5 (at worst by 0.08 eV, for Mg–La at 2.2 Å, or 4% of its energy of 2.11 eV), and the first at 4 (at worst by 0.12 eV, for Br–Zr at 2 Å, or 7.1% of its energy of -1.67 eV). At 24 test geometries of 12 pairs, a much finer grid, exact integrals on the same density, and dropping fewer nearly dependent functions each moved r²SCAN's repulsion by at most 0.004 eV, and at most 0.7%.", "lab_check": "This sort of pair hasn't been checked against measurements, which we have only for pairs of noble gases. Pairs of noble gases missed our check against 26 curves of 14 pairs, which were fitted to the scattering of fast beams between 1954 and 1974, and mostly come from one review (Leonas, Sov. Phys. Usp. 15, 266 (1973)). At the middles of those curves, from 0.4 to 78 eV, r²SCAN's closest approach is off by a mean 5.4% (the mark was 5%, the signed mean is +3.7% and the worst 13%), CCSD(T)'s by 5.4% and the ZBL formula's by 9.7%. In its changes between pairs, of a mean 0.61 Å, r²SCAN is off by 21% (the mark was a third), with the right sign in 219 of the 222 over 0.1 Å.", "doubts": ["All the methods lack spin–orbit coupling, which is strong in Tl. In rough tests of six pairs with W, Pt, Pb or Bi (smeared r²SCAN without spin, in the double-zeta basis), it raised the repulsion by 8 to 48% at 2 to 5 eV, and moved it by up to 5% near 35 eV, and by at most 0.6% over 200 eV. So the last few eV are probably too low, and the free atom's spin needn't be the real one's."], "free_atoms_in_r²SCAN": {"Au": {"spin": 1, "highest_filled_level_eV": -6.33}, "Tl": {"spin": 1, "highest_filled_level_eV": -2.89}}, "energies_eV": [{"distance_Å": 0.45, "r²SCAN": 8302.7, "LDA": 8281.3, "PBE0": 8296.7, "ωB97M-V": 8301.3, "Hartree–Fock": 8311.9, "MP2": 8305.6, "CCSD(T)": 8306.9, "ZBL": 9612.8, "Kr–C": 7774.3, "Molière": 10027.8}, {"distance_Å": 0.5, "r²SCAN": 5778.6, "LDA": 5761.7, "PBE0": 5773.7, "ωB97M-V": 5777.1, "Hartree–Fock": 5782.5, "ZBL": 6871.9, "Kr–C": 5461.4, "Molière": 7235.3}, {"distance_Å": 0.6, "r²SCAN": 3041.3, "LDA": 3028.9, "PBE0": 3038.1, "ωB97M-V": 3040.7, "Hartree–Fock": 3044.9, "ZBL": 3702.7, "Kr–C": 2843.7, "Molière": 3884.8}, {"distance_Å": 0.7, "r²SCAN": 1720.8, "LDA": 1711.1, "PBE0": 1718.7, "ωB97M-V": 1720.7, "Hartree–Fock": 1725.0, "ZBL": 2104.1, "Kr–C": 1560.3, "Molière": 2147.9}, {"distance_Å": 0.8, "r²SCAN": 1015.5, "LDA": 1008.1, "PBE0": 1014.3, "ωB97M-V": 1015.8, "Hartree–Fock": 1020.1, "ZBL": 1244.8, "Kr–C": 887.7, "Molière": 1212.7}, {"distance_Å": 0.9, "r²SCAN": 620.6, "LDA": 614.8, "PBE0": 619.9, "ωB97M-V": 621.1, "Hartree–Fock": 625.1, "MP2": 622.9, "CCSD(T)": 623.6, "ZBL": 760.9, "Kr–C": 518.1, "Molière": 695.6}, {"distance_Å": 1.0, "r²SCAN": 391.4, "LDA": 386.7, "PBE0": 391.0, "ωB97M-V": 391.9, "Hartree–Fock": 395.7, "MP2": 393.2, "CCSD(T)": 394.0, "ZBL": 478.3, "Kr–C": 308.0, "Molière": 404.0}, {"distance_Å": 1.1, "r²SCAN": 252.0, "LDA": 248.1, "PBE0": 252.0, "ωB97M-V": 252.7, "Hartree–Fock": 256.6, "MP2": 253.3, "CCSD(T)": 254.3, "ZBL": 308.2, "Kr–C": 185.6, "Molière": 237.0}, {"distance_Å": 1.2, "r²SCAN": 163.5, "LDA": 160.4, "PBE0": 163.7, "ωB97M-V": 164.5, "Hartree–Fock": 168.0, "MP2": 164.4, "CCSD(T)": 165.5, "ZBL": 203.1, "Kr–C": 113.0, "Molière": 140.2}, {"distance_Å": 1.3, "r²SCAN": 107.0, "LDA": 104.4, "PBE0": 107.4, "ωB97M-V": 108.0, "Hartree–Fock": 111.2, "MP2": 107.4, "CCSD(T)": 108.6, "ZBL": 136.5, "Kr–C": 69.39, "Molière": 83.53}, {"distance_Å": 1.4, "r²SCAN": 70.27, "LDA": 68.08, "PBE0": 70.68, "ωB97M-V": 71.31, "Hartree–Fock": 73.98, "MP2": 70.38, "CCSD(T)": 71.46, "ZBL": 93.47, "Kr–C": 42.89, "Molière": 50.05}, {"distance_Å": 1.5, "r²SCAN": 45.31, "LDA": 43.55, "PBE0": 45.75, "ωB97M-V": 46.29, "Hartree–Fock": 48.56, "MP2": 45.26, "CCSD(T)": 46.2, "ZBL": 65.02, "Kr–C": 26.66, "Molière": 30.15}, {"distance_Å": 1.6, "r²SCAN": 28.57, "LDA": 26.8, "PBE0": 28.96, "ωB97M-V": 29.45, "Hartree–Fock": 31.67, "MP2": 28.12, "CCSD(T)": 29.06, "ZBL": 45.87, "Kr–C": 16.65, "Molière": 18.24}, {"distance_Å": 1.8, "r²SCAN": 9.832, "LDA": 8.504, "PBE0": 10.27, "ωB97M-V": 10.67, "Hartree–Fock": 12.85, "MP2": 9.403, "CCSD(T)": 10.18, "ZBL": 23.65, "Kr–C": 6.57, "Molière": 6.752}, {"distance_Å": 2.0, "r²SCAN": 1.775, "LDA": 0.723, "PBE0": 2.219, "ωB97M-V": 2.539, "Hartree–Fock": 4.471, "MP2": 1.44, "CCSD(T)": 2.051, "ZBL": 12.66, "Kr–C": 2.626, "Molière": 2.531}, {"distance_Å": 2.2, "r²SCAN": -1.556, "LDA": -2.424, "PBE0": -1.135, "ωB97M-V": -0.87, "Hartree–Fock": 0.871, "MP2": -1.786, "CCSD(T)": -1.318, "ZBL": 6.958, "Kr–C": 1.06, "Molière": 0.958}, {"distance_Å": 2.4, "r²SCAN": -2.798, "LDA": -3.54, "PBE0": -2.414, "ωB97M-V": -2.187, "Hartree–Fock": -0.605, "MP2": -2.939, "CCSD(T)": -2.591, "ZBL": 3.901, "Kr–C": 0.431, "Molière": 0.366}], "closest_approach": {"about": "The turning point of a head-on collision with that energy in the centre-of-mass frame, by interpolating each method's energies.", "values": [{"energy_eV": 1, "distance_Å": {"r²SCAN": 2.033, "LDA": 1.988, "PBE0": 2.054, "ωB97M-V": 2.069, "Hartree–Fock": 2.189, "MP2": 2.019, "CCSD(T)": 2.046, "ZBL": 2.889, "Kr–C": 2.213, "Molière": 2.191}, "formulas'_errors_in_%_of_r²SCAN's_distance": {"ZBL": 42.1, "Kr–C": 8.8, "Molière": 7.8}, "of_the_methods_but_Hartree–Fock": {"spread_in_%_of_r²SCAN's_distance": 4.0, "against_ZBL": "all stop the atoms closer together"}}, {"energy_eV": 3, "distance_Å": {"r²SCAN": 1.955, "LDA": 1.921, "PBE0": 1.971, "ωB97M-V": 1.982, "Hartree–Fock": 2.063, "MP2": 1.944, "CCSD(T)": 1.965, "ZBL": 2.492, "Kr–C": 1.971, "Molière": 1.965}, "formulas'_errors_in_%_of_r²SCAN's_distance": {"ZBL": 27.5, "Kr–C": 0.8, "Molière": 0.5}, "of_the_methods_but_Hartree–Fock": {"spread_in_%_of_r²SCAN's_distance": 3.2, "against_ZBL": "all stop the atoms closer together"}}, {"energy_eV": 10, "distance_Å": {"r²SCAN": 1.797, "LDA": 1.775, "PBE0": 1.805, "ωB97M-V": 1.811, "Hartree–Fock": 1.852, "MP2": 1.79, "CCSD(T)": 1.803, "ZBL": 2.078, "Kr–C": 1.709, "Molière": 1.721}, "formulas'_errors_in_%_of_r²SCAN's_distance": {"ZBL": 15.6, "Kr–C": -4.9, "Molière": -4.3}, "of_the_methods_but_Hartree–Fock": {"spread_in_%_of_r²SCAN's_distance": 2.0, "against_ZBL": "all stop the atoms closer together"}}, {"energy_eV": 30, "distance_Å": {"r²SCAN": 1.59, "LDA": 1.577, "PBE0": 1.593, "ωB97M-V": 1.596, "Hartree–Fock": 1.612, "MP2": 1.587, "CCSD(T)": 1.593, "ZBL": 1.727, "Kr–C": 1.475, "Molière": 1.501}, "formulas'_errors_in_%_of_r²SCAN's_distance": {"ZBL": 8.6, "Kr–C": -7.2, "Molière": -5.6}, "of_the_methods_but_Hartree–Fock": {"spread_in_%_of_r²SCAN's_distance": 1.2, "against_ZBL": "all stop the atoms closer together"}}, {"energy_eV": 100, "distance_Å": {"r²SCAN": 1.316, "LDA": 1.31, "PBE0": 1.317, "ωB97M-V": 1.319, "Hartree–Fock": 1.326, "MP2": 1.317, "CCSD(T)": 1.32, "ZBL": 1.382, "Kr–C": 1.225, "Molière": 1.265}, "formulas'_errors_in_%_of_r²SCAN's_distance": {"ZBL": 5.0, "Kr–C": -6.9, "Molière": -3.9}, "of_the_methods_but_Hartree–Fock": {"spread_in_%_of_r²SCAN's_distance": 0.7, "against_ZBL": "all stop the atoms closer together"}}, {"energy_eV": 300, "distance_Å": {"r²SCAN": 1.06, "LDA": 1.057, "PBE0": 1.06, "ωB97M-V": 1.061, "Hartree–Fock": 1.064, "MP2": 1.061, "CCSD(T)": 1.062, "ZBL": 1.106, "Kr–C": 1.005, "Molière": 1.056}, "formulas'_errors_in_%_of_r²SCAN's_distance": {"ZBL": 4.4, "Kr–C": -5.2, "Molière": -0.4}, "of_the_methods_but_Hartree–Fock": {"spread_in_%_of_r²SCAN's_distance": 0.5, "against_ZBL": "all stop the atoms closer together"}}, {"energy_eV": 1000, "distance_Å": {"r²SCAN": 0.803, "LDA": 0.802, "PBE0": 0.803, "ωB97M-V": 0.803, "Hartree–Fock": 0.804, "ZBL": 0.844, "Kr–C": 0.778, "Molière": 0.834}, "formulas'_errors_in_%_of_r²SCAN's_distance": {"ZBL": 5.1, "Kr–C": -3.1, "Molière": 3.9}, "of_the_methods_but_Hartree–Fock": {"spread_in_%_of_r²SCAN's_distance": 0.2, "against_ZBL": "all stop the atoms closer together"}}, {"energy_eV": 3000, "distance_Å": {"r²SCAN": 0.602, "LDA": 0.602, "PBE0": 0.602, "ωB97M-V": 0.602, "Hartree–Fock": 0.602, "ZBL": 0.636, "Kr–C": 0.591, "Molière": 0.643}, "formulas'_errors_in_%_of_r²SCAN's_distance": {"ZBL": 5.6, "Kr–C": -1.8, "Molière": 6.8}, "of_the_methods_but_Hartree–Fock": {"spread_in_%_of_r²SCAN's_distance": 0.1, "against_ZBL": "all stop the atoms closer together"}}]}, "momentum_transfer_cross_section": {"about": "The classical scattering integral of 1 − cos θ over the impact area, at that energy in the centre-of-mass frame, by our own quadrature. A calculated curve counts only where it's positive, so the pair's attraction is left out. The nuclear stopping is the energy that the moving atom loses to one at rest, integrated over the impact area, and so is that area times half its loss in a head-on collision. It's for the elements' mean masses, and leaves out electronic stopping.", "values": [{"energy_eV": 100, "area_Å²": {"r²SCAN": 6.19, "LDA": 6.13, "PBE0": 6.2, "ωB97M-V": 6.21, "Hartree–Fock": 6.27, "MP2": 6.19, "CCSD(T)": 6.22, "ZBL": 6.83, "Kr–C": 5.25, "Molière": 5.54}, "formulas'_errors_in_%_of_r²SCAN's_area": {"ZBL": 10.4, "Kr–C": -15.1, "Molière": -10.4}, "nuclear_stopping": {"Au on Tl": {"energy_in_the_laboratory_eV": 196, "eV_Å²": {"r²SCAN": 607.0, "ZBL": 671.0}}, "Tl on Au": {"energy_in_the_laboratory_eV": 204, "eV_Å²": {"r²SCAN": 630.0, "ZBL": 696.0}}}}, {"energy_eV": 300, "area_Å²": {"r²SCAN": 4.11, "LDA": 4.09, "PBE0": 4.11, "ωB97M-V": 4.12, "Hartree–Fock": 4.14, "MP2": 4.12, "CCSD(T)": 4.13, "ZBL": 4.44, "Kr–C": 3.61, "Molière": 3.93}, "formulas'_errors_in_%_of_r²SCAN's_area": {"ZBL": 7.9, "Kr–C": -12.1, "Molière": -4.3}, "nuclear_stopping": {"Au on Tl": {"energy_in_the_laboratory_eV": 589, "eV_Å²": {"r²SCAN": 1210.0, "ZBL": 1310.0}}, "Tl on Au": {"energy_in_the_laboratory_eV": 611, "eV_Å²": {"r²SCAN": 1260.0, "ZBL": 1360.0}}}}, {"energy_eV": 1000, "area_Å²": {"r²SCAN": 2.42, "LDA": 2.41, "PBE0": 2.42, "ωB97M-V": 2.42, "Hartree–Fock": 2.42, "ZBL": 2.64, "Kr–C": 2.23, "Molière": 2.53}, "formulas'_errors_in_%_of_r²SCAN's_area": {"ZBL": 9.2, "Kr–C": -7.6, "Molière": 4.7}, "nuclear_stopping": {"Au on Tl": {"energy_in_the_laboratory_eV": 1964, "eV_Å²": {"r²SCAN": 2370.0, "ZBL": 2590.0}}, "Tl on Au": {"energy_in_the_laboratory_eV": 2038, "eV_Å²": {"r²SCAN": 2460.0, "ZBL": 2690.0}}}}, {"energy_eV": 3000, "area_Å²": {"r²SCAN": 1.4, "LDA": 1.39, "PBE0": 1.39, "ωB97M-V": 1.39, "Hartree–Fock": 1.4, "ZBL": 1.55, "Kr–C": 1.33, "Molière": 1.56}, "formulas'_errors_in_%_of_r²SCAN's_area": {"ZBL": 10.9, "Kr–C": -4.5, "Molière": 11.9}, "nuclear_stopping": {"Au on Tl": {"energy_in_the_laboratory_eV": 5891, "eV_Å²": {"r²SCAN": 4110.0, "ZBL": 4560.0}}, "Tl on Au": {"energy_in_the_laboratory_eV": 6113, "eV_Å²": {"r²SCAN": 4260.0, "ZBL": 4730.0}}}}]}, "electronic_states": {"about": "In r²SCAN. The screening is the energy as a share of the bare nuclei's repulsion. The spin is the excess of electrons with one spin over those with the other, or 2S. Where S² is well over S(S + 1), the determinant mixes several spin states, and its spin needn't be the true ground state's. Other methods' spins are given where their lowest configuration's differs. A dipole is positive if the second atom's end is. The next configuration's energy is over the lowest's, and is given only where one that was run lies within 1 eV. It has to differ in its numbers of σ, π, δ or φ electrons, or of doubly filled orbitals.", "values": [{"distance_Å": 0.45, "screening": 0.0405, "electrons": "53 σ, 64 π, 32 δ, 11 φ", "spin": 2, "S²": 2.01, "highest_filled_level_eV": -3.66, "dipole_D": -0.25, "starts_tried": 17}, {"distance_Å": 0.5, "screening": 0.0314, "electrons": "54 σ, 64 π, 32 δ, 10 φ", "spin": 0, "S²": 1.0, "highest_filled_level_eV": -4.57, "dipole_D": 0.54, "spin_in_other_methods": {"LDA": 2, "PBE0": 2, "ωB97M-V": 2, "Hartree–Fock": 2}, "next_configuration_eV": 0.8, "starts_tried": 19}, {"distance_Å": 0.6, "screening": 0.0198, "electrons": "54 σ, 65 π, 32 δ, 9 φ", "spin": 2, "S²": 2.01, "highest_filled_level_eV": -2.07, "dipole_D": 1.05, "next_configuration_eV": 0.34, "starts_tried": 19}, {"distance_Å": 0.7, "screening": 0.0131, "electrons": "54 σ, 66 π, 32 δ, 8 φ", "spin": 2, "S²": 2.01, "highest_filled_level_eV": -3.09, "dipole_D": 1.03, "next_configuration_eV": 0.93, "starts_tried": 18}, {"distance_Å": 0.8, "screening": 0.00882, "electrons": "54 σ, 66 π, 32 δ, 8 φ", "spin": 2, "S²": 2.01, "highest_filled_level_eV": -3.82, "dipole_D": 1.02, "next_configuration_eV": 0.96, "starts_tried": 11}, {"distance_Å": 0.9, "screening": 0.00606, "electrons": "54 σ, 66 π, 32 δ, 8 φ", "spin": 2, "S²": 2.01, "highest_filled_level_eV": -5.13, "dipole_D": 0.89, "starts_tried": 10}, {"distance_Å": 1.0, "screening": 0.00425, "electrons": "54 σ, 66 π, 32 δ, 8 φ", "spin": 2, "S²": 2.01, "highest_filled_level_eV": -6.74, "dipole_D": 0.23, "starts_tried": 11}, {"distance_Å": 1.1, "screening": 0.00301, "electrons": "54 σ, 66 π, 32 δ, 8 φ", "spin": 2, "S²": 2.01, "highest_filled_level_eV": -6.48, "dipole_D": -0.14, "starts_tried": 11}, {"distance_Å": 1.2, "screening": 0.00213, "electrons": "54 σ, 66 π, 32 δ, 8 φ", "spin": 2, "S²": 2.01, "highest_filled_level_eV": -5.8, "dipole_D": 0.5, "starts_tried": 13}, {"distance_Å": 1.3, "screening": 0.00151, "electrons": "54 σ, 66 π, 32 δ, 8 φ", "spin": 2, "S²": 2.01, "highest_filled_level_eV": -5.03, "dipole_D": 0.52, "starts_tried": 15}, {"distance_Å": 1.4, "screening": 0.00107, "electrons": "55 σ, 65 π, 32 δ, 8 φ", "spin": 2, "S²": 2.01, "highest_filled_level_eV": -4.42, "dipole_D": 0.66, "next_configuration_eV": 0.07, "starts_tried": 16}, {"distance_Å": 1.5, "screening": 0.000738, "electrons": "55 σ, 65 π, 32 δ, 8 φ", "spin": 2, "S²": 2.01, "highest_filled_level_eV": -4.02, "dipole_D": 0.7, "next_configuration_eV": 0.39, "starts_tried": 12}, {"distance_Å": 1.6, "screening": 0.000496, "electrons": "56 σ, 64 π, 32 δ, 8 φ", "spin": 0, "S²": 0.0, "highest_filled_level_eV": -4.06, "dipole_D": 0.43, "spin_in_other_methods": {"Hartree–Fock": 2}, "next_configuration_eV": 0.35, "starts_tried": 9}, {"distance_Å": 1.8, "screening": 0.000192, "electrons": "56 σ, 64 π, 32 δ, 8 φ", "spin": 0, "S²": 0.0, "highest_filled_level_eV": -4.64, "dipole_D": 0.61, "starts_tried": 7}, {"distance_Å": 2.0, "screening": 3.85e-05, "electrons": "56 σ, 64 π, 32 δ, 8 φ", "spin": 0, "S²": 0.0, "highest_filled_level_eV": -5.01, "dipole_D": 0.97, "starts_tried": 7}, {"distance_Å": 2.2, "screening": -3.71e-05, "electrons": "56 σ, 64 π, 32 δ, 8 φ", "spin": 0, "S²": 0.0, "highest_filled_level_eV": -5.23, "dipole_D": 1.51, "starts_tried": 7}, {"distance_Å": 2.4, "screening": -7.29e-05, "electrons": "56 σ, 64 π, 32 δ, 8 φ", "spin": 0, "S²": 0.0, "highest_filled_level_eV": -5.31, "dipole_D": 2.22, "starts_tried": 7}]}, "convergence_with_the_basis": [{"distance_Å": 0.6, "r²SCAN_eV": {"double_zeta": 3085.3, "triple_zeta": 3041.3, "quadruple_zeta": 3031.7}, "triple_over_quadruple_in_%": 0.3}, {"distance_Å": 1.1, "r²SCAN_eV": {"double_zeta": 257.8, "triple_zeta": 252.0, "quadruple_zeta": 250.1}, "triple_over_quadruple_in_%": 0.8}, {"distance_Å": 1.6, "r²SCAN_eV": {"double_zeta": 29.2, "triple_zeta": 28.57, "quadruple_zeta": 28.46}, "triple_over_quadruple_in_%": 0.4}, {"distance_Å": 2.0, "r²SCAN_eV": {"double_zeta": 1.92, "triple_zeta": 1.775, "quadruple_zeta": 1.749}, "triple_over_quadruple_in_%": 1.4}], "against_VASP": {"about": "How close VASP's PAW files can come. These are other runs than those above: r²SCAN without spin and with Fermi smearing of 0.3 eV, for the pair and its atoms, so that both codes treat spin and occupations alike. The values are free energies. VASP had its PBE-made files, a cubic box of 11 Å and the stated cutoff. Its error is against PySCF with all electrons, and includes those of its frozen cores, its overlapping spheres, its cutoff and its box, and that of PySCF's basis. The box's reached 3.5% in tests with Cs, at 3 eV. VASP's error is given as a percentage only where the all-electron repulsion is over 3 eV. A null is a run that didn't converge or finish, as VASP's may not where its spheres overlap far.", "values": [{"distance_Å": 1.2, "all_electrons_eV": 164.0, "VASP_eV": {"Au and Tl at 400 eV": 16.72, "Au and Tl_d at 400 eV": 84.57, "Au_sv_GW and Tl_sv_GW at 900 eV": 173.1}, "error_in_%": {"Au and Tl at 400 eV": -89.8, "Au and Tl_d at 400 eV": -48.4, "Au_sv_GW and Tl_sv_GW at 900 eV": 5.5}}, {"distance_Å": 1.3, "all_electrons_eV": 107.5, "VASP_eV": {"Au and Tl at 400 eV": 12.95, "Au and Tl_d at 400 eV": 61.68, "Au_sv_GW and Tl_sv_GW at 900 eV": 113.3}, "error_in_%": {"Au and Tl at 400 eV": -87.9, "Au and Tl_d at 400 eV": -42.6, "Au_sv_GW and Tl_sv_GW at 900 eV": 5.5}}, {"distance_Å": 1.4, "all_electrons_eV": 70.39, "VASP_eV": {"Au and Tl at 400 eV": 10.89, "Au and Tl_d at 400 eV": 45.38, "Au_sv_GW and Tl_sv_GW at 900 eV": 73.65}, "error_in_%": {"Au and Tl at 400 eV": -84.5, "Au and Tl_d at 400 eV": -35.5, "Au_sv_GW and Tl_sv_GW at 900 eV": 4.6}}, {"distance_Å": 1.5, "all_electrons_eV": 45.46, "VASP_eV": {"Au and Tl at 400 eV": 9.445, "Au and Tl_d at 400 eV": 32.84, "Au_sv_GW and Tl_sv_GW at 900 eV": 47.16}, "error_in_%": {"Au and Tl at 400 eV": -79.2, "Au and Tl_d at 400 eV": -27.7, "Au_sv_GW and Tl_sv_GW at 900 eV": 3.7}}, {"distance_Å": 1.6, "all_electrons_eV": 28.72, "VASP_eV": {"Au and Tl at 400 eV": 7.932, "Au and Tl_d at 400 eV": 22.9, "Au_sv_GW and Tl_sv_GW at 900 eV": 29.55}, "error_in_%": {"Au and Tl at 400 eV": -72.4, "Au and Tl_d at 400 eV": -20.3, "Au_sv_GW and Tl_sv_GW at 900 eV": 2.9}}, {"distance_Å": 1.8, "all_electrons_eV": 10.18, "VASP_eV": {"Au and Tl at 400 eV": 4.199, "Au and Tl_d at 400 eV": 9.312, "Au_sv_GW and Tl_sv_GW at 900 eV": 10.36}, "error_in_%": {"Au and Tl at 400 eV": -58.7, "Au and Tl_d at 400 eV": -8.5, "Au_sv_GW and Tl_sv_GW at 900 eV": 1.8}}, {"distance_Å": 2.0, "all_electrons_eV": 2.155, "VASP_eV": {"Au and Tl at 400 eV": 0.796, "Au and Tl_d at 400 eV": 2.146, "Au_sv_GW and Tl_sv_GW at 900 eV": 2.193}}, {"distance_Å": 2.2, "all_electrons_eV": -1.166, "VASP_eV": {"Au and Tl at 400 eV": -1.373, "Au and Tl_d at 400 eV": -1.133, "Au_sv_GW and Tl_sv_GW at 900 eV": -1.154}}, {"distance_Å": 2.4, "all_electrons_eV": -2.406, "VASP_eV": {"Au and Tl at 400 eV": -2.433, "Au and Tl_d at 400 eV": -2.398, "Au_sv_GW and Tl_sv_GW at 900 eV": -2.4}}]}, "run_times": ["a free atom's levels in PySCF, in r²SCAN and then Hartree–Fock, to choose its frozen core, 2 runs (1 atoms): 9 to 28 s each on 16 vCPUs (AMD EPYC).", "all-electron runs of a free atom in PySCF: a search of its configurations in r²SCAN, and then LDA, PBE0, ωB97M-V, Hartree–Fock, MP2 and CCSD(T), 2 runs (1 atoms): 54 to 216 s each on 16 vCPUs (AMD EPYC).", "all-electron runs of the pair at each distance in PySCF: a search of its configurations in r²SCAN, and then LDA, PBE0, ωB97M-V, Hartree–Fock, MP2 and CCSD(T) (2 atoms): 7,885 s on 32 vCPUs (AMD EPYC).", "a search of the pair's configurations, in all-electron Hartree–Fock in PySCF (2 atoms): 3,506 s on 32 vCPUs (AMD EPYC).", "all-electron runs of a free atom in PySCF, from each high-spin filling of its s and d orbitals: r²SCAN, LDA, PBE0, ωB97M-V, Hartree–Fock, MP2 and CCSD(T) (1 atoms): 109 s on 16 vCPUs (AMD EPYC).", "all-electron r²SCAN single points without spin in PySCF, of the pair and its atoms (2 atoms): 902 s on 16 vCPUs (AMD EPYC)."]}